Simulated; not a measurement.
{"material": "an amorphous solid of 50.0% As, 50.0% Se by atoms", "nominal_atomic_percent": {"As": 50.0, "Se": 50.0}, "how_its_cells_were_made": "A learned potential (a NEP) cooled 6 melts of about 100 atoms (starting temperature 1200 K) at 0.7 K/ps, under 0.3 GPa, and another, PET-MAD, annealed them. VASP, in r²SCAN+rVV10 without spin, then relaxed each glass's atoms and volume at 0 K. The melts were cooled under a load, which was chosen to bring six trial glasses near their measured densities. So fast a quench leaves more disorder than a real glass has, and the composition may really crystallise or unmix.", "cell": "Number 1 of 6. One cell's values scatter about the glass's.", "atoms_in_the_cell": {"As": 50, "Se": 50}, "structure": {"method": "A learned potential's quench, last relaxed in r²SCAN+rVV10 by our DFT code.", "cubic_cell_side_angstrom": 14.209, "positions_angstrom": {"As": [[4.05, 11.0, 7.01], [2.31, 4.09, 10.19], [11.85, 6.62, 8.22], [4.95, 13.08, 2.49], [4.59, 2.35, 2.4], [10.18, 10.31, 2.41], [11.19, 13.91, 14.04], [1.99, 0.36, 4.35], [4.35, 4.52, 7.4], [7.96, 6.73, 12.34], [13.89, 9.5, 3.34], [11.14, 13.29, 7.81], [11.41, 2.4, 8.26], [4.05, 14.01, 13.33], [3.53, 3.97, 3.92], [5.48, 9.61, 3.81], [0.18, 1.98, 11.89], [6.46, 1.75, 7.37], [9.0, 5.91, 10.25], [9.46, 8.23, 9.47], [6.26, 13.38, 7.29], [1.45, 7.28, 11.5], [13.76, 8.82, 11.19], [0.09, 10.56, 12.94], [2.72, 8.94, 7.21], [5.98, 8.99, 0.37], [2.62, 13.95, 2.0], [12.05, 3.46, 3.16], [8.17, 11.21, 10.6], [4.83, 4.15, 9.83], [10.09, 8.12, 1.08], [11.01, 4.65, 11.21], [7.44, 5.98, 7.18], [9.13, 11.2, 6.1], [12.48, 7.33, 12.75], [12.86, 9.62, 6.84], [13.36, 0.53, 0.72], [13.5, 12.75, 2.21], [10.31, 13.36, 2.11], [10.71, 5.31, 0.56], [4.75, 7.38, 4.84], [2.51, 8.52, 13.4], [1.43, 11.65, 9.37], [5.38, 13.51, 11.26], [10.94, 5.71, 6.01], [5.44, 5.25, 0.74], [5.19, 1.75, 9.52], [0.56, 13.99, 13.0], [14.13, 6.3, 4.1], [9.76, 1.75, 0.04]], "Se": [[11.73, 3.13, 0.08], [10.27, 2.48, 10.45], [13.94, 7.52, 7.5], [2.35, 12.7, 7.42], [8.99, 9.54, 4.35], [8.65, 11.76, 1.3], [3.26, 5.24, 1.8], [1.76, 2.75, 13.63], [4.17, 2.21, 6.65], [6.71, 7.1, 1.73], [12.34, 8.79, 0.48], [6.89, 6.2, 4.83], [6.67, 11.84, 12.37], [9.21, 1.26, 2.35], [4.14, 9.68, 1.78], [9.83, 1.02, 7.11], [13.62, 5.03, 2.12], [12.88, 5.06, 9.7], [7.23, 9.08, 10.08], [1.48, 2.68, 3.76], [0.19, 5.96, 13.15], [0.38, 10.47, 5.46], [9.12, 4.28, 6.8], [2.04, 4.91, 7.93], [6.61, 3.59, 2.02], [13.02, 0.51, 8.23], [9.19, 8.7, 13.12], [3.72, 11.08, 4.63], [1.63, 1.76, 9.99], [13.86, 14.07, 4.23], [13.32, 11.13, 8.7], [10.04, 4.78, 2.83], [2.66, 9.53, 9.56], [6.74, 1.32, 11.33], [4.72, 7.9, 12.79], [11.24, 12.26, 5.56], [13.36, 12.44, 11.78], [3.89, 2.2, 12.84], [12.49, 3.95, 5.55], [1.46, 11.85, 1.85], [8.91, 7.9, 7.14], [5.97, 14.09, 0.53], [1.4, 7.85, 2.93], [5.04, 8.13, 7.12], [12.24, 7.88, 4.14], [8.63, 4.8, 13.63], [8.05, 12.95, 8.9], [2.47, 10.79, 12.52], [5.45, 0.74, 3.96], [7.61, 12.95, 5.3]]}}, "density": {"method": "The volume that VASP's r²SCAN+rVV10 gave after the learned potential's quench.", "known_error": "It was about 4% under the measured density in 32 chalcogenide glasses and films.", "g_per_cm3": 4.45}, "thermal_conductivity": {"method": "Calculated by the harmonic theory of Allen and Feldman, in r²SCAN+rVV10 without spin, by our plane-wave PAW DFT code. That relaxed the cell's atoms again at its volume, to 0.003 eV/Å, and found its force constants by perturbation theory, at 300 eV and Γ. They were interpolated to 4×4×4 wavevectors, with the long-ranged forces of the Born charges. A mode's diffusivity sums its couplings to the others by the heat flux, and we gave that sum's delta function a Gaussian's standard deviation of 0.4 meV, which is four spacings of the lower half of the modes. The modes have Bose–Einstein statistics, and the structure is frozen at every temperature. Anharmonicity, the long free paths of sound waves, any electrons' heat and a film's interfaces are left out.", "known_error": "It usually reads low, and it failed its check on changes. For about 35 chalcogenide glasses and films at room temperature, it gave a median of about 0.75 of the measured value, and 0.6 to 1.15 for eight in ten. Most bulk selenides read about 0.7, as did Ge₂Sb₂Te₅, the best-measured film, while one laboratory's films and two Te-rich glasses mostly read high. It followed the changes among bulk Ge–Ga–Se glasses, but among like tellurides it did worse than assuming none. Other temperatures are unchecked, and many such glasses soften or crystallise below 600 K.", "at_300_k_w_per_m_k": 0.145, "along_x_y_and_z_at_300_k_w_per_m_k": [0.121, 0.161, 0.153], "by_temperature_w_per_m_k": {"100 K": 0.128, "150 K": 0.137, "200 K": 0.142, "250 K": 0.144, "300 K": 0.145, "400 K": 0.146, "500 K": 0.147, "600 K": 0.147}}, "dielectric_response": {"method": "Perturbation theory in r²SCAN+rVV10 by our DFT code, on one shifted k-point, with the ions' part from the harmonic modes at Γ. One soft mode can dominate that part in a cell.", "known_error": "These weren't checked against measurements, and defect levels in a quenched cell's gap can inflate them. In 99 chalcogenide cells the electronic constant was a median 6% above that of a method in VASP, and the static one 9%. In this cell, the program warned that the k-points may be too few for this response.", "electronic_dielectric_constant": 9.0, "static_dielectric_constant": 11.7, "mean_born_charges_e": {"As": 1.23, "Se": -1.23}}, "run_times": ["r²SCAN+rVV10 relaxation, perturbation theory with a field and Allen–Feldman sums in our DFT code (100 atoms): 954 s on 16 vCPUs (AMD EPYC)."]}